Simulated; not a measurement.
{"material": "Cd(0001) on SiC(10−10) (4H structure)", "family": "metal films on covalent crystals", "design": {"metal": "Cd(0001)", "substrate": "4H-SiC(10-10)"}, "interface": "Cd(0001) on SiC(10−10) (4H structure)", "metal_structure": "hcp", "model": "A clean film on a clean face, at 0 K. It is strained to a common cell with at least six of its atoms to a layer, and never to a smaller one or a multiple of that, even where the two lattices match, so it usually meets the face at many different sites. The work of adhesion is the work to part them, or twice the metal's surface energy if that is less. The contact angle follows from it by the Young–Dupré equation.", "method": "r²SCAN+rVV10 with PAW at 450 eV, in the DFT code. The learned potential PET-MAD searched for the face's reconstruction and the film's placing, and DFT relaxed the lowest that it found, with the ceramic's lower half held and the film's outer layers rigid. There is no dipole correction. Each material's crystal and surface energy, and an insulator's band edges, were calculated once beforehand, and aren't among this design's timed runs.", "check_against_measurements": {"summary": "This method failed its check. The work of adhesion was compared with published wetting, mostly read at second hand. Nearly all is of liquid drops, whose works were divided by 0.78, the median ratio of the liquids' measured tensions to the calculated surface energies. On 27 pairs, changes were 0.65 J/m² off, where 0.45 was allowed and predicting none gives 0.61, and the values were 0.7 J/m² too high on average, perhaps because the measured faces were oxidised. Changes of metal on one crystal were 0.44 off, against 0.70, and changes of crystal 0.92, against 0.36. The angle was not scored, and the height and the barrier are unchecked. Only six of the listed crystals were compared, and no film of Sb, Bi or a compound.", "properties": {}}, "caution": "Some of these results are doubtful; see the notes after them.", "work_of_adhesion_J_per_m2": 0.92, "work_to_part_J_per_m2": 1.85, "work_to_part_before_sides_relax_J_per_m2": 2.79, "work_to_part_by_PET_MAD_J_per_m2": 1.51, "given_back_as_sides_relax_J_per_m2": {"film": 0.57, "ceramic": 0.37}, "contact_angle_degrees": 0, "metal_surface_energy_J_per_m2": 0.46, "ceramic_surface_energy_mean_of_both_faces_J_per_m2": 3.38, "first_layer_above_highest_ceramic_atom_angstrom": 2.15, "first_layer_to_nearest_ceramic_atom": {"Cd–Si": {"least_angstrom": 2.67, "mean_angstrom": 3.26, "film_atoms": 17, "film_atoms_near_the_least": 10, "near_means_within_angstrom": 0.35}, "Cd–C": {"least_angstrom": 2.2, "mean_angstrom": 3.05, "film_atoms": 17, "film_atoms_near_the_least": 8, "near_means_within_angstrom": 0.35}}, "in_the_top_angstrom_of_a_cell_of_the_bare_face": "3 C and 3 Si", "area_angstrom2": 123.8, "film_principal_strains": [0.0135, -0.0586], "angle_as_laid_between_film_shortest_in_plane_bond_and_face_shortest_repeat_degrees": 25.1, "k_mesh": [3, 2, 1], "electron_barrier_with_HSE06_edges_eV": 1.77, "ceramic_HSE06_gap_on_its_mesh_eV": 3.14, "barrier_range_over_the_middle_atoms_eV": 0.75, "barrier_definition": "The bulk's HSE06 conduction edge, lined up on the electrostatic potential at the slab's middle atoms, less the slab's r²SCAN+rVV10 Fermi level. The range is the span of those atoms' line-ups. That span is between single sites of a thin, relaxed slab, and isn't the mean's error. In 173 test designs the innermost atoms alone moved the mean by at most about 0.25 eV.", "bulk_HSE06_and_r2SCAN_edges_seconds_on_16_CPUs": 20, "crystals": ["SiC is indexed in P63mc, with a = 3.075 Å, c = 10.067 Å, as DFT relaxed it. It started from the Materials Project's entry mp-11714, which PET-MAD relaxed first."], "structure_relaxed_by_PET_MAD": {"cell_angstrom": [[3.075, 10.067, 0.0], [-12.299, 0.0, 0.0], [0.0, 0.0, 31.921]], "elements": ["Si", "Si", "Si", "Si", "C", "C", "C", "C", "Si", "Si", "Si", "Si", "Si", "Si", "Si", "Si", "C", "C", "C", "C", "C", "C", "C", "C", "Si", "Si", "Si", "Si", "C", "C", "C", "C", "Si", "Si", "Si", "Si", "C", "C", "C", "C", "Si", "Si", "Si", "Si", "Si", "Si", "Si", "Si", "C", "C", "C", "C", "C", "C", "C", "C", "Si", "Si", "Si", "Si", "C", "C", "C", "C", "Si", "Si", "Si", "Si", "C", "C", "C", "C", "Si", "Si", "Si", "Si", "Si", "Si", "Si", "Si", "C", "C", "C", "C", "C", "C", "C", "C", "Si", "Si", "Si", "Si", "C", "C", "C", "C", "Si", "Si", "Si", "Si", "C", "C", "C", "C", "Si", "Si", "Si", "Si", "Si", "Si", "Si", "Si", "C", "C", "C", "C", "C", "C", "C", "C", "Si", "Si", "Si", "Si", "C", "C", "C", "C", "Cd", "Cd", "Cd", "Cd", "Cd", "Cd", "Cd", "Cd", "Cd", "Cd", "Cd", "Cd", "Cd", "Cd", "Cd", "Cd", "Cd", "Cd", "Cd", "Cd", "Cd", "Cd", "Cd", "Cd", "Cd", "Cd", "Cd", "Cd", "Cd", "Cd", "Cd", "Cd", "Cd", "Cd", "Cd", "Cd", "Cd", "Cd", "Cd", "Cd", "Cd", "Cd", "Cd", "Cd", "Cd", "Cd", "Cd", "Cd", "Cd", "Cd", "Cd", "Cd", "Cd", "Cd", "Cd", "Cd", "Cd", "Cd", "Cd", "Cd", "Cd", "Cd", "Cd", "Cd", "Cd", "Cd", "Cd", "Cd"], "positions_angstrom": [[-7.687, 7.661, 5.551], [-4.612, 7.661, 5.551], [-1.537, 7.661, 5.551], [1.537, 7.661, 5.551], [-7.687, 9.376, 5.5], [-4.612, 9.376, 5.5], [-1.537, 9.376, 5.5], [1.537, 9.376, 5.5], [-9.224, 0.084, 6.136], [-6.15, 0.084, 6.136], [-3.075, 0.084, 6.136], [-0.0, 0.084, 6.136], [-9.224, 4.964, 6.415], [-6.149, 4.964, 6.415], [-3.074, 4.964, 6.415], [0.0, 4.964, 6.415], [-9.224, 1.916, 6.32], [-6.149, 1.916, 6.32], [-3.074, 1.916, 6.32], [0.0, 1.916, 6.32], [-9.224, 6.797, 6.117], [-6.149, 6.797, 6.117], [-3.075, 6.797, 6.117], [0.0, 6.797, 6.117], [-7.686, 2.467, 7.105], [-4.612, 2.467, 7.105], [-1.537, 2.467, 7.105], [-10.761, 2.467, 7.105], [-7.687, 4.372, 7.177], [-4.612, 4.372, 7.177], [-1.537, 4.372, 7.177], [-10.761, 4.372, 7.177], [-9.224, 7.592, 8.034], [-6.149, 7.592, 8.034], [-3.075, 7.592, 8.034], [-0.0, 7.592, 8.034], [-9.224, 9.459, 8.021], [-6.149, 9.459, 8.021], [-3.075, 9.459, 8.021], [0.0, 9.459, 8.021], [-7.687, 0.012, 8.9], [-4.612, 0.012, 8.9], [-1.537, 0.012, 8.9], [-10.762, 0.012, 8.9], [-7.687, 5.043, 8.969], [-4.612, 5.043, 8.969], [-1.537, 5.043, 8.969], [1.537, 5.043, 8.969], [-7.687, 1.894, 8.959], [-4.612, 1.894, 8.959], [-1.537, 1.894, 8.959], [-10.762, 1.894, 8.959], [-7.687, 6.922, 8.884], [-4.612, 6.922, 8.884], [-1.537, 6.922, 8.884], [1.537, 6.922, 8.884], [-9.224, 2.517, 9.816], [-6.149, 2.517, 9.816], [-3.075, 2.517, 9.816], [0.0, 2.517, 9.816], [-9.224, 4.41, 9.816], [-6.149, 4.41, 9.816], [-3.075, 4.41, 9.816], [-0.0, 4.41, 9.816], [-7.683, 7.573, 10.702], [-4.607, 7.573, 10.7], [-1.534, 7.573, 10.702], [1.54, 7.574, 10.703], [-7.684, 9.456, 10.7], [-4.612, 9.455, 10.703], [-1.538, 9.456, 10.703], [1.54, 9.456, 10.698], [-9.224, 0.013, 11.592], [-6.151, 0.01, 11.593], [-3.072, 0.013, 11.585], [0.002, 0.016, 11.583], [-9.224, 5.048, 11.612], [-6.147, 5.044, 11.611], [-3.073, 5.044, 11.614], [-0.002, 5.049, 11.617], [-9.223, 1.9, 11.614], [-6.151, 1.896, 11.609], [-3.07, 1.899, 11.61], [0.006, 1.903, 11.609], [-9.221, 6.932, 11.567], [-6.142, 6.93, 11.564], [-3.069, 6.93, 11.564], [0.002, 6.933, 11.569], [-7.685, 2.54, 12.483], [-4.613, 2.532, 12.476], [-1.531, 2.544, 12.48], [-10.758, 2.547, 12.484], [-7.686, 4.423, 12.484], [-4.611, 4.414, 12.486], [-1.538, 4.428, 12.5], [-10.761, 4.43, 12.493], [-6.136, 7.537, 13.378], [-3.063, 7.536, 13.382], [0.001, 7.541, 13.391], [-9.22, 7.545, 13.383], [-6.151, 9.448, 13.385], [-3.082, 9.443, 13.387], [0.004, 9.45, 13.368], [-9.22, 9.451, 13.364], [-4.619, 10.068, 14.275], [-1.534, 10.053, 14.265], [1.544, 10.065, 14.256], [-7.697, 10.074, 14.261], [-7.682, 5.066, 14.296], [-4.606, 5.046, 14.308], [-1.547, 5.074, 14.336], [1.537, 5.083, 14.313], [-7.684, 1.898, 14.284], [-4.624, 1.869, 14.265], [-1.515, 1.881, 14.267], [-10.754, 1.901, 14.287], [-7.674, 6.918, 14.191], [-4.597, 6.898, 14.192], [-1.534, 6.929, 14.227], [1.544, 6.936, 14.216], [-9.219, 2.585, 15.135], [-6.141, 2.571, 15.122], [-3.071, 2.524, 15.085], [0.001, 2.583, 15.135], [-9.219, 4.422, 15.118], [-6.152, 4.404, 15.11], [-3.08, 4.357, 15.117], [0.003, 4.423, 15.139], [-0.025, 14.31, 17.431], [-0.117, 10.631, 17.034], [-1.498, 8.129, 16.278], [0.297, 16.993, 18.553], [-3.079, 15.146, 17.281], [-2.953, 11.982, 17.799], [-4.368, 7.64, 16.269], [-6.077, 17.995, 18.591], [-6.195, 15.416, 17.208], [-5.253, 10.275, 16.932], [-2.908, 17.822, 18.584], [-9.324, 15.604, 17.187], [-6.633, 12.551, 17.939], [-7.539, 7.839, 16.206], [-9.817, 12.758, 17.948], [-8.731, 10.357, 16.93], [-7.736, 18.109, 16.255], [-1.794, 16.956, 21.07], [-2.026, 14.165, 19.752], [-2.178, 11.208, 20.821], [-2.312, 8.323, 21.044], [-4.472, 15.895, 20.524], [-4.545, 13.022, 20.76], [-4.685, 10.113, 19.835], [-7.014, 17.531, 21.168], [-7.059, 14.694, 19.902], [-7.1, 11.744, 20.866], [-7.259, 8.846, 20.969], [-9.428, 16.388, 20.052], [-9.499, 13.44, 20.963], [-9.613, 10.476, 20.11], [0.408, 15.061, 21.002], [0.283, 12.234, 19.861], [-12.253, 9.239, 19.602], [-1.166, 15.47, 23.636], [-1.347, 12.51, 23.636], [-1.527, 9.549, 23.636], [1.366, 16.655, 23.636], [-3.698, 14.286, 23.636], [-3.879, 11.325, 23.636], [-4.06, 8.365, 23.636], [-6.049, 16.063, 23.636], [-6.23, 13.102, 23.636], [-6.411, 10.141, 23.636], [-3.517, 17.247, 23.636], [-8.581, 14.878, 23.636], [-8.762, 11.918, 23.636], [-8.943, 8.957, 23.636], [-11.113, 13.694, 23.636], [-11.294, 10.733, 23.636], [-8.4, 17.839, 23.636], [-1.889, 17.049, 26.421], [-2.07, 14.089, 26.421], [-2.251, 11.128, 26.421], [-2.432, 8.167, 26.421], [-4.421, 15.865, 26.421], [-4.602, 12.904, 26.421], [-4.783, 9.944, 26.421], [-6.773, 17.642, 26.421], [-6.953, 14.681, 26.421], [-7.134, 11.72, 26.421], [-7.315, 8.759, 26.421], [-9.305, 16.457, 26.421], [-9.486, 13.496, 26.421], [-9.666, 10.536, 26.421], [0.462, 15.273, 26.421], [0.281, 12.312, 26.421], [-12.198, 9.351, 26.421]]}, "structure_relaxed_by_DFT": {"cell_angstrom": [[3.075, 10.067, 0.0], [-12.299, 0.0, 0.0], [0.0, 0.0, 31.921]], "elements": ["Si", "Si", "Si", "Si", "C", "C", "C", "C", "Si", "Si", "Si", "Si", "Si", "Si", "Si", "Si", "C", "C", "C", "C", "C", "C", "C", "C", "Si", "Si", "Si", "Si", "C", "C", "C", "C", "Si", "Si", "Si", "Si", "C", "C", "C", "C", "Si", "Si", "Si", "Si", "Si", "Si", "Si", "Si", "C", "C", "C", "C", "C", "C", "C", "C", "Si", "Si", "Si", "Si", "C", "C", "C", "C", "Si", "Si", "Si", "Si", "C", "C", "C", "C", "Si", "Si", "Si", "Si", "Si", "Si", "Si", "Si", "C", "C", "C", "C", "C", "C", "C", "C", "Si", "Si", "Si", "Si", "C", "C", "C", "C", "Si", "Si", "Si", "Si", "C", "C", "C", "C", "Si", "Si", "Si", "Si", "Si", "Si", "Si", "Si", "C", "C", "C", "C", "C", "C", "C", "C", "Si", "Si", "Si", "Si", "C", "C", "C", "C", "Cd", "Cd", "Cd", "Cd", "Cd", "Cd", "Cd", "Cd", "Cd", "Cd", "Cd", "Cd", "Cd", "Cd", "Cd", "Cd", "Cd", "Cd", "Cd", "Cd", "Cd", "Cd", "Cd", "Cd", "Cd", "Cd", "Cd", "Cd", "Cd", "Cd", "Cd", "Cd", "Cd", "Cd", "Cd", "Cd", "Cd", "Cd", "Cd", "Cd", "Cd", "Cd", "Cd", "Cd", "Cd", "Cd", "Cd", "Cd", "Cd", "Cd", "Cd", "Cd", "Cd", "Cd", "Cd", "Cd", "Cd", "Cd", "Cd", "Cd", "Cd", "Cd", "Cd", "Cd", "Cd", "Cd", "Cd", "Cd"], "positions_angstrom": [[-7.687, 7.661, 5.551], [-4.612, 7.661, 5.551], [-1.537, 7.661, 5.551], [1.537, 7.661, 5.551], [-7.687, 9.376, 5.5], [-4.612, 9.376, 5.5], [-1.537, 9.376, 5.5], [1.537, 9.376, 5.5], [-9.224, 0.084, 6.136], [-6.15, 0.084, 6.136], [-3.075, 0.084, 6.136], [-0.0, 0.084, 6.136], [-9.224, 4.964, 6.415], [-6.149, 4.964, 6.415], [-3.074, 4.964, 6.415], [0.0, 4.964, 6.415], [-9.224, 1.916, 6.32], [-6.149, 1.916, 6.32], [-3.074, 1.916, 6.32], [0.0, 1.916, 6.32], [-9.224, 6.797, 6.117], [-6.149, 6.797, 6.117], [-3.075, 6.797, 6.117], [0.0, 6.797, 6.117], [-7.686, 2.467, 7.105], [-4.612, 2.467, 7.105], [-1.537, 2.467, 7.105], [-10.761, 2.467, 7.105], [-7.687, 4.372, 7.177], [-4.612, 4.372, 7.177], [-1.537, 4.372, 7.177], [-10.761, 4.372, 7.177], [-9.224, 7.592, 8.034], [-6.149, 7.592, 8.034], [-3.075, 7.592, 8.034], [0.0, 7.592, 8.034], [-9.224, 9.459, 8.021], [-6.149, 9.459, 8.021], [-3.075, 9.459, 8.021], [0.0, 9.459, 8.021], [-7.687, 0.012, 8.9], [-4.612, 0.012, 8.9], [-1.537, 0.012, 8.9], [-10.762, 0.012, 8.9], [-7.687, 5.043, 8.969], [-4.612, 5.043, 8.969], [-1.537, 5.043, 8.969], [1.537, 5.043, 8.969], [-7.687, 1.894, 8.959], [-4.612, 1.894, 8.959], [-1.537, 1.894, 8.959], [-10.762, 1.894, 8.959], [-7.687, 6.922, 8.884], [-4.612, 6.922, 8.884], [-1.537, 6.922, 8.884], [1.537, 6.922, 8.884], [-9.224, 2.517, 9.816], [-6.149, 2.517, 9.816], [-3.075, 2.517, 9.816], [0.0, 2.517, 9.816], [-9.224, 4.41, 9.816], [-6.149, 4.41, 9.816], [-3.075, 4.41, 9.816], [0.0, 4.41, 9.816], [-7.682, 7.57, 10.694], [-4.606, 7.568, 10.694], [-1.534, 7.569, 10.694], [1.54, 7.57, 10.695], [-7.682, 9.452, 10.697], [-4.613, 9.45, 10.701], [-1.538, 9.452, 10.702], [1.54, 9.452, 10.694], [-9.224, 0.01, 11.589], [-6.153, 0.007, 11.588], [-3.07, 0.011, 11.579], [0.003, 0.012, 11.574], [-9.223, 5.048, 11.602], [-6.144, 5.043, 11.603], [-3.071, 5.04, 11.609], [-0.001, 5.048, 11.61], [-9.222, 1.896, 11.615], [-6.153, 1.89, 11.607], [-3.07, 1.894, 11.612], [0.007, 1.899, 11.61], [-9.22, 6.93, 11.557], [-6.141, 6.928, 11.554], [-3.068, 6.925, 11.556], [0.002, 6.93, 11.561], [-7.683, 2.543, 12.478], [-4.617, 2.524, 12.471], [-1.529, 2.54, 12.476], [-10.756, 2.546, 12.478], [-7.684, 4.422, 12.466], [-4.609, 4.403, 12.476], [-1.536, 4.423, 12.497], [-10.761, 4.428, 12.482], [-6.132, 7.534, 13.364], [-3.063, 7.53, 13.367], [0.003, 7.54, 13.375], [-9.216, 7.544, 13.365], [-6.15, 9.441, 13.382], [-3.086, 9.434, 13.38], [0.007, 9.444, 13.361], [-9.217, 9.444, 13.35], [-4.62, 10.071, 14.261], [-1.536, 10.047, 14.234], [1.552, 10.054, 14.238], [-7.698, 10.072, 14.241], [-7.675, 5.066, 14.266], [-4.603, 5.037, 14.283], [-1.542, 5.072, 14.323], [1.54, 5.085, 14.289], [-7.683, 1.894, 14.283], [-4.63, 1.853, 14.271], [-1.51, 1.869, 14.274], [-10.752, 1.896, 14.292], [-7.672, 6.915, 14.174], [-4.595, 6.885, 14.167], [-1.532, 6.928, 14.219], [1.547, 6.937, 14.201], [-9.217, 2.596, 15.099], [-6.145, 2.569, 15.118], [-3.075, 2.523, 15.052], [0.004, 2.599, 15.098], [-9.212, 4.424, 15.075], [-6.151, 4.401, 15.076], [-3.076, 4.351, 15.1], [0.01, 4.433, 15.123], [0.011, 14.214, 17.4], [-0.081, 10.66, 17.016], [-1.469, 8.182, 16.208], [0.362, 16.946, 18.474], [-3.011, 15.239, 17.184], [-2.884, 12.097, 17.774], [-4.349, 7.564, 16.241], [-6.042, 17.914, 18.542], [-6.215, 15.39, 17.114], [-5.016, 10.226, 16.894], [-2.867, 17.882, 18.562], [-9.372, 15.66, 17.147], [-6.476, 12.458, 17.891], [-7.522, 7.854, 16.169], [-9.629, 12.796, 17.91], [-8.735, 10.321, 16.85], [-7.697, 18.14, 16.198], [-1.824, 16.91, 21.007], [-2.086, 14.205, 19.654], [-2.147, 11.286, 20.82], [-2.443, 8.378, 20.939], [-4.549, 15.894, 20.45], [-4.575, 13.03, 20.688], [-4.733, 10.193, 19.844], [-7.044, 17.497, 21.084], [-7.175, 14.668, 19.66], [-7.134, 11.772, 20.861], [-7.307, 8.831, 20.919], [-9.51, 16.386, 20.138], [-9.539, 13.405, 20.917], [-9.574, 10.483, 19.9], [0.358, 14.994, 20.922], [0.291, 12.256, 19.681], [-12.258, 9.243, 19.682], [-1.172, 15.479, 23.557], [-1.353, 12.518, 23.557], [-1.534, 9.557, 23.557], [1.36, 16.663, 23.557], [-3.704, 14.294, 23.557], [-3.885, 11.334, 23.557], [-4.066, 8.373, 23.557], [-6.056, 16.071, 23.557], [-6.237, 13.11, 23.557], [-6.418, 10.149, 23.557], [-3.524, 17.255, 23.557], [-8.588, 14.886, 23.557], [-8.769, 11.926, 23.557], [-8.95, 8.965, 23.557], [-11.12, 13.702, 23.557], [-11.301, 10.741, 23.557], [-8.407, 17.847, 23.557], [-1.896, 17.058, 26.342], [-2.077, 14.097, 26.342], [-2.258, 11.136, 26.342], [-2.438, 8.175, 26.342], [-4.428, 15.873, 26.342], [-4.609, 12.913, 26.342], [-4.79, 9.952, 26.342], [-6.779, 17.65, 26.342], [-6.96, 14.689, 26.342], [-7.141, 11.728, 26.342], [-7.322, 8.768, 26.342], [-9.311, 16.466, 26.342], [-9.492, 13.505, 26.342], [-9.673, 10.544, 26.342], [0.455, 15.281, 26.342], [0.274, 12.32, 26.342], [-12.205, 9.36, 26.342]]}, "work_of_adhesion_is_capped": "The calculated work to part is larger than the metal's own work of cohesion, so the work of adhesion is the latter. The work to part is the interface's, and a margin of under about 0.1 J/m² doesn't settle which would break first.", "notes_on_the_results": {"warnings": ["The first layer's atoms have moved sideways against one another by 1.5 Å in rms, so that layer has turned or rearranged under the rest of the film, and the results are for that structure. In PET-MAD this placing takes 1.51 J/m² to part, against a median of 1.46 for all 16.", "The first layer has been pulled out of shape. For 2 of its 17 Cd, the nearest atom of the film's other layers is 4.48 to 4.74 Å away, against 3.23 Å as it was laid. Parting the film just behind that layer wasn't calculated.", "Relaxed from where they part, the two sides would give 2.06 J/m². The work to part is less, since a side lies lower when it's relaxed as it was first made.", "In every placing that PET-MAD tried, some atom left its layer, so this interface is not abrupt."]}, "run_times": ["search of a film's placings with PET-MAD (196 atoms): 352 s on 16 vCPUs (AMD EPYC).", "r²SCAN+rVV10 relaxation of a slab, 6 runs (68 to 196 atoms): 156 to 2,546 s each on 16 vCPUs (Intel Xeon).", "r²SCAN+rVV10 levels of a slab (196 atoms): 306 s on 16 vCPUs (Intel Xeon)."]}